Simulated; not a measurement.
{"formula": "Y2CuGaGe2", "space_group": "Pmm2", "property": "Bader charges", "method": {"name": "r²SCAN, with Bader's analysis of the density", "program": "our DFT code", "known_error": "In our tests on over 100 crystals, our DFT code's and VASP's mean charges of an element differed by 0.01 e in the median, and by about 0.3 e at most, in perchlorates, where our DFT code's match a calculation with all the electrons."}, "notes": ["A Bader charge is not an oxidation state: in a salt it's usually smaller, and in an alloy it also counts how the atoms share the space.", "Our own script averages the atoms' charges, and gives any maximum of the density on a bond between two like atoms of a non-metal or metalloid to those atoms.", "Electrons between the atoms, as in an electride, count as an atom's unless the density has a maximum there."], "structure": {"cell": {"a": 4.08, "b": 4.13, "c": 7.106}, "sites": [["Y", "1a", 0, 0, 0], ["Y", "1b", 0, 0.5, 0.4953], ["Cu", "1c", 0.5, 0, 0.3249], ["Ga", "1d", 0.5, 0.5, 0.8347], ["Ge", "1c", 0.5, 0, 0.6521], ["Ge", "1d", 0.5, 0.5, 0.1757]], "relaxed_in": "r²SCAN", "starting_structure": "a calculated one, made by putting other elements into a structure from the Materials Project or the Crystallography Open Database and relaxing it with the learned potential PET-OMat"}, "values": {"mean_charges_e": {"Y": 1.69, "Cu": -0.63, "Ga": -0.58, "Ge": -1.08}, "mean_basin_volumes_Å3": {"Y": 16.3, "Cu": 18.1, "Ga": 20.9, "Ge": 24.1}}, "ground_state": {"method": "r²SCAN", "program": "our DFT code", "energy_above_hull_meV_per_atom": 0, "magnetic_order": "none"}, "run_times": {"this_property": ["Our DFT code, r²SCAN single point with Bader charges (6 atoms, 720 k-points): 40 s on 4 vCPUs (AMD EPYC)."]}}